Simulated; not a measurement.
{"formula": "Cs2Ag2TiS4", "space_group": "P4_2/mcm", "property": "relaxed structure and ground state", "method": {"name": "HSEsol", "program": "dft", "in_general": "The crystal is relaxed with density functional theory in a plane-wave PAW code, using HSEsol, a hybrid of PBEsol with a quarter of exact exchange at short range, with spin. DFT starts from a learned potential's guess (PET-MAD or PET-OMat) where that lies near the starting structure, and from the starting structure too where the guess goes far. A few collinear magnetic orders are tried wherever a moment survives, and the relaxation keeps the starting symmetry unless such an order lowers it. All this is at 0 K, for perfectly ordered crystals, without zero-point energy, spin–orbit coupling, a Hubbard U or long-range dispersion forces. Here r²SCAN relaxes each crystal first and searches its magnetic orders. HSEsol then relaxes it again on a coarser k-mesh, and its energy is corrected to the usual mesh by the change that r²SCAN shows between the two. In HSE06, where we tested it, that leaves an error of about 2 meV per atom in an insulator, and up to 20 in a metal. Where both functionals give a crystal no moments and a gap of over 0.15 eV, and r²SCAN shows that the coarser mesh displaces its structure, that is corrected in the same way.", "caveats": ["HSEsol keeps HSE06's screening length, which HSE06's authors chose partly by its agreement with 13 solids' measured band gaps, and this crystal may have been among them."]}, "values": {"volume_Å3_per_atom": 27.02, "density_g_per_cm3": 4.49, "formation_energy_eV_per_atom": -1.156, "band_gap_eV": 2.3, "least_direct_gap_eV": 2.9, "magnetic_order": "none"}, "structure": {"cell": {"a": 5.975, "c": 13.623}, "sites": [["Cs", "4i", 0.2671, 0.2671, 0], ["Ag", "4e", 0, 0.5, 0.25], ["Ti", "2b", 0, 0, 0.25], ["S", "8o", 0.2143, 0.2143, 0.3503]], "relaxed_in": "HSEsol", "starting_structure": "a measured one from the Crystallography Open Database", "before_relaxation": {"space_group": "P4_2/mcm", "cell": {"a": 6.024, "c": 13.566}, "sites": [["Cs", "4i", 0.2714, 0.2714, 0], ["Ag", "4e", 0, 0.5, 0.25], ["Ti", "2b", 0, 0, 0.25], ["S", "8o", 0.2148, 0.2148, 0.3519]]}}, "measured": ["Measured at 153 K: a = 6.024 Å and c = 13.566 Å (Huang and Ibers, Inorganic Chemistry, 2001; COD 4319682). The relaxed volume is 1.2% smaller. In the measured cell, the relaxed fractional coordinates put every atom within 0.04 Å of its measured place."], "notes_on_the_results": {"notes": ["Relaxed Cs₂Ag₂TiS₄: space group P4_2/mcm, 18 atoms in the primitive cell, 27.02 Å³ per atom, 4.49 g/cm³", "Neighbours: Cs has 8 S (4 at 3.54 and 4 at 3.72 Å) [CsS₈ cube]. Ag has 4 S at 2.53 Å and 2 Ti at 2.99 Å [AgS₄ tetrahedron, angles 95 to 119°]. Ti has 4 S at 2.27 Å and 4 Ag at 2.99 Å [TiS₄ tetrahedron]. S has 1 Ti at 2.27 Å, 2 Ag at 2.53 Å and 4 Cs (2 at 3.54 and 2 at 3.72 Å). The shortest Cs–Cs distance is 3.94 Å.", "Formation energy: −1.156 eV per atom, from bcc Cs (space group Im-3m), fcc Ag (space group Fm-3m), ω-Ti (space group P6/mmm, ferrimagnetic in the lowest state that our search found in HSEsol, unlike the real metal; HSEsol puts this form 27 meV per atom lower than hcp Ti) and orthorhombic S₈ (space group Fddd).", "Magnetism: no moments.", "r²SCAN had relaxed the crystal to 28.13 Å³ per atom.", "Band gap (HSEsol): 2.30 eV, indirect, from M to Γ. The least direct gap is 2.90 eV, at M. On this structure r²SCAN's gap is 1.75 eV, and its least direct gap is 2.13 eV."]}, "run_times": {"this_calculation": ["r²SCAN single point, 4 runs (18 atoms): from 5 s (18 k-points) to 14 s (18 k-points, spin-polarised) on 4 vCPUs (AMD EPYC), summing to 41 s.", "r²SCAN relaxation (18 atoms, 18 k-points, 4 steps): 10 s on 4 vCPUs (AMD EPYC).", "HSEsol relaxation (18 atoms, 18 k-points, 4 steps): 7.2 min on 16 vCPUs (Intel Xeon).", "r²SCAN single point with band energies (18 atoms, 18 k-points, bands at 30 k-points): 32 s on 16 vCPUs (Intel Xeon).", "r²SCAN single point with band energies (18 atoms, 18 k-points, bands at 11 k-points): 7 s on 4 vCPUs (AMD EPYC).", "HSEsol single point with band energies (18 atoms, 18 k-points, bands at 2 k-points): 1.9 min on 16 vCPUs (Intel Xeon).", "Together these used 2.6 vCPU-hours."]}}